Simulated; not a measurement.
{"formula": "Na5PuO6", "space_group": "C2/m", "property": "electric field gradients and quadrupole couplings", "method": {"name": "r²SCAN", "program": "dft", "known_error": "In our tests on 74 crystals, none a known magnet or with a U, 83 quadrupole couplings lay typically 10% from the measured ones, but small ones can be far off, and in four salts with nearly degenerate d orbitals Fe's Mössbauer splittings were mostly 1.6 to 3 times too large."}, "notes": ["The gradients are for atoms at rest. Vzz is the tensor's principal value of largest size. A coupling is the size of eQVzz/h, for the isotope's tabulated quadrupole moment Q (Stone, IAEA, INDC(NDS)-0833, 2021). A site's number counts its element's sites in the structure's order.", "Spin–orbit coupling is left out, which can move the gradients at and beside Pu. In our tests it moved some heavy elements' by next to nothing, and Bi's in Bi₂Se₃ by over half.", "The gradients are those of the magnetic state, whose order, uneven filling of the orbitals or slight distortion can give a site a gradient or an asymmetry that the structure's symmetry forbids. Where it makes a site's atoms differ, the largest is given. An NQR line leaves out the hyperfine field of that order, which would split it.", "The remaining notes are on the crystal's structure and ground state.", "A partly filled 5f shell has several states in r²SCAN, and a calculation can end in one that is up to 0.1 eV per atom above the lowest, with another gap and another ranking of the magnetic orders.", "r²SCAN puts the filled 5f levels of plutonium too high and the empty ones too low, so the real gap may be much wider than r²SCAN's, as it was by 1.5 to 2 eV in our tests of three dioxides.", "With spin–orbit coupling a gap in r²SCAN is usually too narrow, so it needn't be nearer the real one than the gap without.", "r²SCAN can choose the wrong magnetic order, or give one to a crystal that really has none."], "caution": "The crystal's structure or ground state is in some doubt; see the notes after the results.", "structure": {"cell": {"a": 5.769, "b": 9.918, "c": 5.698, "beta": 110.42}, "sites": [["Na", "2a", 0, 0, 0], ["Na", "4g", 0, 0.3249, 0], ["Na", "4h", 0, 0.1669, 0.5], ["Pu", "2d", 0, 0.5, 0.5], ["O", "4i", 0.2898, 0, 0.7108], ["O", "8j", 0.218, 0.3556, 0.7234]], "relaxed_in": "r²SCAN", "starting_structure": "a calculated one from the Open Quantum Materials Database"}, "values": {"sites": {"Na1": {"Vzz_1e21_V_per_m2": 2.12, "asymmetry": 0.72, "Vzz_axis": "at 89° to its shortest bond (to O)", "isotope": "23Na", "quadrupole_coupling_size_MHz": 5.33, "highest_NQR_line_MHz": 2.89}, "Na2": {"Vzz_1e21_V_per_m2": -1.0, "asymmetry": 0.3, "Vzz_axis": "at 14° to its shortest bond (to O)", "isotope": "23Na", "quadrupole_coupling_size_MHz": 2.52, "highest_NQR_line_MHz": 1.28}, "Na3": {"Vzz_1e21_V_per_m2": 0.79, "asymmetry": 0.19, "Vzz_axis": "at 62° to its shortest bond (to O)", "isotope": "23Na", "quadrupole_coupling_size_MHz": 2.0, "highest_NQR_line_MHz": 1.0}, "Pu": {"Vzz_1e21_V_per_m2": null}, "O1": {"Vzz_1e21_V_per_m2": 5.08, "asymmetry": 0.14, "isotope": "17O", "quadrupole_coupling_size_MHz": 3.14, "highest_NQR_line_MHz": 0.94}, "O2": {"Vzz_1e21_V_per_m2": 4.85, "asymmetry": 0.1, "isotope": "17O", "quadrupole_coupling_size_MHz": 3.0, "highest_NQR_line_MHz": 0.899}}}, "ground_state": {"method": "r²SCAN", "program": "dft", "energy_above_hull_meV_per_atom": 0, "magnetic_order": "ferromagnetic", "kind_of_order_is_decided_in_this_method": false}, "notes_on_the_results": {"notes": ["In 10²¹ V/m², Vzz comes out as +14.6 (asymmetry 0.45) at Pu. That isn't given as a value, since the f shell may be partly filled, and this calculation can't be relied on for which of its orbitals are filled.", "The remaining notes are on the crystal's structure and ground state.", "The ground state's moments on plutonium are the spins alone, without the orbital moments that spin–orbit coupling brings. The real moments on plutonium, and their order, may be quite different, or they may vanish.", "The magnetic order is undecided, since the lowest states are too close to rank with confidence.", "The gap depends on the order: in r²SCAN and on the same k-points, another state, with opposed spins and no net moment, has a gap that is 0.07 eV wider."]}, "run_times": {"this_property": ["r²SCAN single point with electric field gradients (12 atoms, 294 k-points, spin-polarised): 27 s on 16 vCPUs (Intel Xeon)."]}}